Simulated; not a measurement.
{"property": "binding energies and charge levels of a defect pair", "host": "silicon", "formula": "Si", "space_group": "Fd-3m", "defect": "Zn on a site of Si next to an interstitial Ni", "symbol": "Zn_Si–Ni_i", "method": "The defects' values and the gaps are calculated by DFT, and not measured. The main ones are the hybrid HSE06's, with r²SCAN's beside them where those were obtained. The program is the DFT code, a plane-wave PAW code, at 420 eV, with one mean-value k-point in each supercell. In every functional the cell is held at r²SCAN's lattice, and the host's sites and the distances between them are r²SCAN's. At each charge r²SCAN relaxed many starts in the small cell (sites, bonds made or broken, spins and random moves), and the best of those in the main cell. HSE06 then relaxed the best few at the charges that might be stable, with further starts where a carrier might settle on one atom. In the main cell the lowest states' energies add r²SCAN's change from that k-point to a 2×2×2 mesh. Charged cells have Kumagai and Oba's correction (Phys. Rev. B 89, 195205), by our own code, with the static permittivity. Band edges are the perfect crystal's in the same functional, a hybrid's from a coarse mesh plus r²SCAN's change to a fine one, and they aren't shifted to the measured gap. As a check of the size, r²SCAN's lowest structures were relaxed again in the large cell. There is no spin–orbit coupling, dispersion term or vibrational energy. Each run's spin is collinear and fixed. Open shells with no net spin were tried only on dangling bonds in a covalent crystal, or where some moments had turned over by themselves. Holes on separate anions were mostly tried only with parallel spins, so their net spin is undecided.", "known_error": "Against 60 measured levels of pairs, most of them in Si and none a deep one in an oxide, this method's HSE06 missed by 0.09 eV on average and by at most 0.42, so close levels or spins may be in the wrong order, and 14 of the 60 came out metastable or at or beyond a band's edge. Against 18 measured binding energies HSE06 missed by 0.21 eV on average and by at most 0.74, nearly always binding too strongly. Other functionals' values weren't checked against measurements. Levels in wide-gap oxides and nitrides are probably less sure, since they move with the share of exact exchange. The large cell moved about 95% of r²SCAN's levels and bindings by 0.09 eV or less, though it tends to move a layered host's further. Searching 61 defects again, with three times the random moves, found a lower state in HSE06 for 5 of them, by 0.2 to 0.5 eV, and at 7 of 183 stable charges.", "definitions": "The two parts are nearest neighbours of their kinds of site, and an interstitial lies beside its partner or on an atom beside it. A binding energy is the separate parts' energy less the pair's, so it's positive where they attract. At a fixed charge the parts share it in the cheapest way that their counted states allow, which may leave a hole (h⁺) or an electron (e⁻) to the crystal. At a given Fermi level each has its own stable charge, and electrons come and go at that level. A neutral defect is the lowest of its neutral state and its charged ones with their carriers given to the crystal, at the band's edge or self-trapped. Each charge has the lowest sites, shape and spin that were found for it, so a level may join states on unlike sites. Levels are thermodynamic. Stable charges, structures and unlabelled values are HSE06's. A level at or just beyond an edge is of a localised state, and may lie inside the real gap, above all where HSE06's is too narrow. Another functional's values are for the same charges, from its own valence band, and may lie outside its own gap. They're left out where no such state was obtained in it, or its lowest isn't counted. A state isn't counted if a carrier has over 30% of its weight spread on the far half of the atoms, so shallow, hydrogen-like levels are missing, and such a donor or acceptor shows as charged across the gap. Nor is one in which the host breaks down at an extreme charge, by joining its anions with more holes than the parts bring or by further atoms leaving their sites, though most that have a milder charge's shape do count, as do most pairs with v_O at +2. Such states weren't searched in full. A state's energy is its cell's less the perfect cell's, with its electrons exchanged at the valence band's top and no reservoir for its atoms. Its nearest atoms are in Å from its middle. An atom's moment is the spin in its share of the cell, which can be a neighbour's dangling bond's. A small v is a vacancy.", "notes_with_values_in_HSE06_unless_they_name_another_method": ["Some of these results are doubtful; see the notes after them."], "band_gap_eV": {"HSE06": 1.14, "r2SCAN": 0.77}, "binding_energies": {"at_fixed_charge": [{"reaction": "Zn_Si(0) + Ni_i(0) → Zn_Si–Ni_i(0)", "binding_eV": {"HSE06": 1.11, "r2SCAN": 0.92, "r2SCAN_in_the_large_cell": 0.92}}, {"reaction": "Zn_Si(-1) + Ni_i(0) → Zn_Si–Ni_i(-1)", "binding_eV": {"HSE06": 0.8, "r2SCAN": 0.69, "r2SCAN_in_the_large_cell": 0.68}}], "by_fermi_level_in_HSE06": [{"fermi_level": "the valence band's top", "reaction": "Zn_Si(0) + Ni_i(0) → Zn_Si–Ni_i(0)", "binding_eV": {"HSE06": 1.11}}, {"fermi_level": "mid-gap", "reaction": "Zn_Si(-1) + Ni_i(0) → Zn_Si–Ni_i(0) + e⁻", "binding_eV": {"HSE06": 0.86}}, {"fermi_level": "the conduction band's bottom", "reaction": "Zn_Si(-2) + Ni_i(0) → Zn_Si–Ni_i(-1) + e⁻", "binding_eV": {"HSE06": 0.29}}], "between_neutral_defects_in_HSE06": {"binding_eV": {"HSE06": 1.11}, "with_their_carriers_in_the_crystal": []}}, "stable_charges_in_HSE06": [0, -1], "charge_transition_levels": [{"transition": "(0/-1)", "above_valence_band_eV": {"HSE06": 0.63, "r2SCAN": 0.41, "r2SCAN_in_the_large_cell": 0.43}, "below_conduction_band_in_HSE06_eV": 0.52}], "levels_at_or_just_beyond_an_edge_in_HSE06": [{"transition": "(+1/0)", "above_valence_band_eV": {"HSE06": 0.0, "r2SCAN": -0.06, "r2SCAN_in_the_large_cell": -0.05}, "below_conduction_band_in_HSE06_eV": 1.14}, {"transition": "(-1/-2)", "above_valence_band_eV": {"HSE06": 1.19, "r2SCAN": 0.86, "r2SCAN_in_the_large_cell": 0.86}, "below_conduction_band_in_HSE06_eV": -0.04}], "parts_alone": {"Zn_Si": {"stable_charges_in_HSE06": [0, -1, -2], "charge_transition_levels": [{"transition": "(0/-1)", "above_valence_band_eV": {"HSE06": 0.32, "r2SCAN": 0.18, "r2SCAN_in_the_large_cell": 0.2}, "below_conduction_band_in_HSE06_eV": 0.83}, {"transition": "(-1/-2)", "above_valence_band_eV": {"HSE06": 0.63, "r2SCAN": 0.45, "r2SCAN_in_the_large_cell": 0.46}, "below_conduction_band_in_HSE06_eV": 0.52}], "levels_at_or_just_beyond_an_edge_in_HSE06": [{"transition": "(+1/0)", "above_valence_band_eV": {"HSE06": 0.01, "r2SCAN": -0.06, "r2SCAN_in_the_large_cell": -0.04}, "below_conduction_band_in_HSE06_eV": 1.14}]}, "Ni_i": {"stable_charges_in_HSE06": [0], "charge_transition_levels": [], "levels_at_or_just_beyond_an_edge_in_HSE06": [{"transition": "(+1/0)", "above_valence_band_eV": {"HSE06": -0.02}, "below_conduction_band_in_HSE06_eV": 1.16}]}}, "states": [{"method": "HSE06, with r²SCAN's change to the finer mesh in its energy", "charge": 2, "stable_for_fermi_levels_eV": null, "net_spin_μB": 0, "structure": "One Ni lies between the sites, with 1 Zn at 2.31 Å and 9 Si at 2.43 to 3.08 Å. One Zn lies 0.41 Å from a 4-fold site of Si, with 4 Si at 2.25 to 2.61 Å and 1 Ni at 2.31 Å. Those two atoms are 2.31 Å apart.", "energy_eV": {"HSE06": -8518.208}, "of_which_Kumagai_Oba_correction_eV": 0.454}, {"method": "HSE06, with r²SCAN's change to the finer mesh in its energy", "charge": 1, "stable_for_fermi_levels_eV": null, "net_spin_μB": 1, "structure": "One Ni lies between the sites, with 1 Zn at 2.31 Å and 9 Si at 2.40 to 3.09 Å. One Zn lies 0.40 Å from a 4-fold site of Si, with 4 Si at 2.26 to 2.74 Å and 1 Ni at 2.31 Å. Those two atoms are 2.31 Å apart. Its largest moments, in μB, are 0.70 on Ni.", "energy_eV": {"HSE06": -8518.472}, "of_which_Kumagai_Oba_correction_eV": 0.143}, {"method": "HSE06, with r²SCAN's change to the finer mesh in its energy", "charge": 0, "stable_for_fermi_levels_eV": [0.0, 0.63], "net_spin_μB": 2, "structure": "One Ni lies between the sites, with 1 Zn at 2.30 Å and 9 Si at 2.48 to 2.98 Å. One Zn lies 0.32 Å from a 4-fold site of Si, with 4 Si at 2.26 to 2.52 Å and 1 Ni at 2.30 Å. Those two atoms are 2.30 Å apart. Its largest moments, in μB, are 0.89 on Ni, 0.16 on Zn, 0.13 on Si, 0.13 on Si and 0.13 on Si.", "energy_eV": {"HSE06": -8518.47}, "of_which_Kumagai_Oba_correction_eV": 0, "nearest_atoms": ["Ni -0.66 -0.66 0.66", "Zn 0.66 0.66 -0.66", "Si 1.97 1.97 -1.97", "Si -0.93 1.79 0.92", "Si 1.79 -0.93 0.93", "Si -0.93 -0.92 -1.79", "Si -2.30 0.49 2.30", "Si 0.49 -2.30 2.30", "Si -2.30 -2.30 -0.49", "Si -0.89 -0.89 3.62", "Si -3.62 -0.89 0.89", "Si -0.89 -3.62 0.89"], "next_state_found": {"method": "HSE06, with r²SCAN's change to the finer mesh in its energy", "higher_by_eV": {"HSE06": 0.05}, "net_spin_μB": 0, "structure": "One Ni lies between the sites, with 5 Si at 2.27 to 2.35 Å and 1 Zn at 2.42 Å. One Zn lies on a 4-fold site of Si, with 4 Si at 2.32 to 2.61 Å and 1 Ni at 2.42 Å. Those two atoms are 2.42 Å apart."}}, {"method": "HSE06, with r²SCAN's change to the finer mesh in its energy", "charge": -1, "stable_for_fermi_levels_eV": [0.63, 1.14], "net_spin_μB": 1, "structure": "One Ni lies between the sites, with 5 Si at 2.30 to 2.34 Å and 1 Zn at 2.38 Å. One Zn lies on a 4-fold site of Si, with 4 Si at 2.31 to 2.52 Å and 1 Ni at 2.38 Å. Those two atoms are 2.38 Å apart. Its largest moments, in μB, are 0.40 on Ni, 0.10 on Si and 0.10 on Si.", "energy_eV": {"HSE06": -8517.843}, "of_which_Kumagai_Oba_correction_eV": 0.049, "nearest_atoms": ["Ni -0.39 -0.39 1.05", "Zn 0.39 0.39 -1.05", "Si -0.99 -0.99 3.19", "Si 1.77 1.77 -2.31", "Si 1.77 -1.03 0.51", "Si -1.03 1.77 0.51", "Si 0.40 -2.46 1.81", "Si -2.46 0.40 1.81", "Si -1.02 -1.02 -2.30"]}, {"method": "HSE06, with r²SCAN's change to the finer mesh in its energy", "charge": -2, "stable_for_fermi_levels_eV": null, "net_spin_μB": 0, "structure": "One Ni lies between the sites, with 5 Si at 2.27 to 2.37 Å and 1 Zn at 2.40 Å. One Zn lies on a 4-fold site of Si, with 4 Si at 2.30 to 2.44 Å and 1 Ni at 2.40 Å. Those two atoms are 2.40 Å apart.", "energy_eV": {"HSE06": -8516.656}, "of_which_Kumagai_Oba_correction_eV": 0.297}], "search": {"charges_tried": [-4, -3, -2, -1, 0, 1, 2, 3, 4], "r2SCAN_relaxations_in_the_small_cell": 451, "r2SCAN_relaxations_in_the_main_cell": 44, "HSE06_relaxations": 13}, "host_crystal": {"lattice": "relaxed in r²SCAN", "primitive_cell_Å": ["0.0000 2.7221 -2.7221", "-2.7221 -2.7221 0.0000", "0.0000 2.7221 2.7221"], "atoms_Å": ["Si -2.0415 0.6805 -2.0416", "Si -0.6805 2.0416 2.0416"], "static_permittivity_in_r2SCAN_xx_yy_zz": [11.7, 11.7, 11.7], "supercells": {"small": {"atoms": 64, "nearest_image_Å": 10.9}, "main": {"atoms": 216, "nearest_image_Å": 16.3, "matrix": [[-3, -6, -3], [-3, 0, 3], [-3, 0, -3]], "k_point": [0.23, -0.23, -0.25]}, "large": {"atoms": 512, "nearest_image_Å": 21.8}}}, "notes_on_the_results": {"notes_with_values_in_HSE06_unless_they_name_another_method": ["Zn_Si–Ni_i(0) has another spin within 0.1 eV, so its spin is undecided.", "Zn_Si(+1) has another spin within 0.1 eV, so its spin is undecided."]}, "run_times": ["search of many r²SCAN relaxations, four at a time, in the small cell, 14 runs (64 to 65 atoms): 520 to 2,014 s each on 16 vCPUs (AMD EPYC, Intel Xeon).", "r²SCAN relaxation, in the main cell, 45 runs: 70 to 558 s each on 8 vCPUs (AMD EPYC).", "HSE06 band edges, in the primitive cell (2 atoms): 7 s on 32 vCPUs (AMD EPYC).", "r²SCAN band edges, in the primitive cell, 2 runs (2 atoms): 6 to 14 s each on 32 vCPUs (AMD EPYC).", "HSE06 relaxation, in the main cell, 14 runs: 7 to 50 s each on one H100.", "r²SCAN single point, in the main cell on 2×2×2 k-points, 27 runs: 87 to 358 s each on 16 vCPUs (AMD EPYC).", "r²SCAN single point, in the main cell, 12 runs: 58 to 169 s each on 8 vCPUs (AMD EPYC).", "r²SCAN relaxation, in the large cell: 113 s on 32 vCPUs (AMD EPYC).", "r²SCAN relaxation, in the large cell, 4 runs: 11 to 21 s each on one H100."]}